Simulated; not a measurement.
{"material": "amorphous In₄₄Ga₃₀Zr₂₆ oxide", "family": "amorphous oxide semiconductors", "design": {"base": "In", "second": "Zr", "second_percent": 26, "third": "Ga", "third_percent": 30, "fourth": null, "fourth_percent": 0}, "nominal_atomic_percent": {"Ga": 11.41, "In": 16.73, "O": 61.98, "Zr": 9.89}, "method": "One cell of this glass, which learned potentials quenched from the melt and DFT then relaxed. One cell's values scatter about the glass's. Springs kept the hot anions from pairing. So fast a quench leaves more disorder than a real glass has, and the composition may really crystallise or unmix. VASP then calculated the cells in r²SCAN+rVV10 at one k-point, without spin. A cell counts as relaxed if no force is over 0.15 eV/Å. A learned potential proposes how the ions follow a strain or a field, and directions in which it slides are pinned. That can leave one cell's modulus a fifth too high. The moduli are Voigt's averages, an upper bound. Neighbours are counted within 1.32 times the cation's usual distance to its three nearest anions, and their means are over the cations. The mean bond length averages each kind of bond's median. The formation energy is from the elements' crystals and molecules, whose runs had their own cutoff and k-meshes, with no correction. The electrons' responses are plain r²SCAN's. The spectrum is of independent electrons on a finer mesh, with the empty bands raised by HSE06's shift. Tauc's line is fitted where α is 30,000 to 200,000 per cm, and no gap is given where it ends well below the cells' lowest transitions. The index is at 633 nm, from ε∞ in a finite field, with that spectrum's dispersion.", "check_against_measurements": {"summary": "Against measurements on dense films and bulk glasses of oxides and oxynitrides, this method's mean error, and its root-mean-square error in a change, were: density 1% low and 5% (45 cases); Young's modulus 18% low and 21% (29 cases); index 1% high and 3% (34 cases); dielectric constant κ 3% low and 37% (76 cases); Tauc gap 13% low and 23% (31 cases, and 1 with no value). Over amorphous materials of all sorts, they were 1% high and 2% for 50 bond lengths, and 1% high and 13% for 53 coordination numbers. No formation energy or thermal conductivity was compared.", "properties": {"density": {"bar": "met", "least_change_taken_as_resolved": "12%"}, "Young's modulus": {"bar": "missed, with an error in a change of 21% (23% among films), against a bar of 11% and 64% for predicting no change", "least_change_taken_as_resolved": "26%"}, "refractive index": {"bar": "missed, with an error in a change of 4.1% among films, against a bar of 3.5% and 19% for predicting no change", "least_change_taken_as_resolved": "7%"}, "dielectric constant κ": {"bar": "missed, with an error in a change of 37% (45% among films), against a bar of 15% and 90% for predicting no change", "least_change_taken_as_resolved": "57%"}, "mean bond length": {"bar": "missed, with an error in a change of 2.7% among films, against a bar of 2% and 22% for predicting no change", "least_change_taken_as_resolved": "4%"}, "mean coordination number": {"bar": "missed, with an error in a change of 13% (15% among films), against a bar of 10% and 69% for predicting no change", "least_change_taken_as_resolved": "17%"}}}, "atoms_in_the_cell": {"Ga": 12, "In": 16, "O": 62, "Zr": 10}, "density_g_per_cm3": 6.072, "youngs_modulus_gpa": 126.243, "mean_coordination": 5.579, "mean_bond_length_angstrom": 2.089, "formation_energy_ev_per_atom": -2.404, "static_dielectric_constant": 16.213, "refractive_index": 2.065, "bulk_modulus_gpa": 119.728, "shear_modulus_gpa": 47.666, "electronic_dielectric_constant": 4.108, "hse06_gap_between_levels_at_gamma_ev": 3.462, "failures": [], "structure_from_the_learned_potential": {"cubic_cell_side_angstrom": 10.788, "positions_angstrom": {"Ga": [[6.978, 8.489, 4.379], [9.989, 8.41, 9.668], [6.783, 0.058, 2.729], [7.23, 8.724, 0.376], [3.471, 5.095, 2.992], [9.412, 10.787, 0.581], [0.452, 5.349, 9.561], [6.542, 4.23, 0.35], [5.602, 6.497, 1.22], [4.091, 2.901, 5.388], [2.102, 7.627, 4.36], [8.846, 4.604, 6.092]], "In": [[6.179, 1.976, 7.474], [0.597, 10.562, 7.625], [1.783, 7.664, 8.042], [1.857, 5.169, 5.989], [9.199, 2.767, 9.424], [4.245, 9.291, 9.256], [2.064, 7.269, 0.88], [9.819, 7.769, 6.006], [7.037, 9.611, 7.683], [4.108, 10.117, 5.577], [6.895, 3.374, 3.342], [2.041, 3.436, 0.243], [4.276, 9.095, 2.566], [0.155, 2.495, 6.252], [1.613, 10.381, 10.747], [3.079, 1.713, 8.182]], "O": [[7.578, 10.665, 0.939], [3.246, 10.728, 3.552], [4.217, 1.269, 6.408], [4.382, 4.688, 4.518], [10.625, 10.599, 2.041], [1.87, 5.787, 3.809], [7.803, 1.379, 3.536], [8.229, 8.405, 8.857], [9.734, 0.593, 6.741], [3.7, 5.918, 6.779], [9.15, 8.722, 0.671], [8.689, 6.223, 6.949], [10.376, 1.448, 4.428], [7.101, 0.522, 6.42], [10.566, 4.535, 5.243], [6.009, 5.923, 8.006], [2.044, 5.522, 10.579], [1.026, 8.295, 10.166], [5.05, 5.217, 10.582], [1.057, 1.765, 7.978], [0.627, 3.895, 1.966], [5.162, 0.304, 1.679], [2.476, 10.291, 8.757], [2.614, 1.373, 0.433], [7.228, 4.216, 5.294], [8.142, 9.44, 3.249], [10.296, 9.546, 4.625], [4.873, 1.123, 9.076], [9.501, 1.864, 0.643], [6.15, 9.685, 9.898], [9.825, 6.472, 9.589], [5.793, 9.921, 4.11], [10.417, 10.477, 9.829], [6.342, 6.914, 4.784], [2.24, 3.157, 5.743], [1.436, 5.59, 8.024], [3.83, 6.647, 2.01], [5.089, 3.616, 6.92], [3.205, 9.133, 0.712], [1.582, 1.679, 2.935], [1.362, 8.717, 3.05], [3.397, 3.64, 1.907], [6.333, 2.57, 1.046], [6.051, 8.243, 1.82], [3.226, 3.529, 9.195], [7.852, 4.397, 9.861], [0.198, 3.612, 9.933], [1.21, 7.291, 5.93], [9.584, 6.987, 4.01], [9.079, 3.836, 2.998], [8.049, 8.974, 5.895], [10.706, 8.593, 7.785], [6.52, 5.063, 2.039], [5.03, 9.258, 7.278], [1.884, 10.387, 5.85], [0.113, 6.79, 1.796], [9.295, 3.323, 7.341], [3.769, 8.25, 4.491], [4.965, 2.28, 3.812], [3.5, 7.368, 9.162], [6.947, 6.955, 10.658], [7.488, 1.589, 9.174]], "Zr": [[7.822, 6.271, 8.939], [8.731, 0.161, 5.105], [10.532, 5.299, 3.154], [5.611, 5.577, 5.973], [6.13, 0.984, 10.618], [3.596, 1.626, 2.378], [1.183, 10.716, 3.976], [3.971, 5.36, 8.809], [10.324, 2.274, 2.448], [10.033, 8.512, 2.667]]}}, "structure_relaxed_by_dft": {"cubic_cell_side_angstrom": 10.778, "positions_angstrom": {"Ga": [[6.983, 8.47, 4.36], [9.989, 8.404, 9.652], [6.779, 0.06, 2.725], [7.23, 8.722, 0.366], [3.469, 5.085, 2.982], [9.406, 0.001, 0.579], [0.441, 5.351, 9.565], [6.539, 4.229, 0.339], [5.604, 6.498, 1.223], [4.088, 2.901, 5.387], [2.115, 7.607, 4.341], [8.823, 4.604, 6.082]], "In": [[6.205, 2.022, 7.463], [0.592, 10.554, 7.642], [1.8, 7.645, 7.991], [1.843, 5.156, 5.985], [9.202, 2.739, 9.402], [4.232, 9.255, 9.26], [2.066, 7.262, 0.873], [9.812, 7.772, 5.997], [7.039, 9.638, 7.688], [4.117, 10.107, 5.588], [6.891, 3.377, 3.338], [2.024, 3.423, 0.248], [4.276, 9.083, 2.569], [0.147, 2.487, 6.243], [1.62, 10.368, 10.758], [3.076, 1.709, 8.164]], "O": [[7.573, 10.66, 0.93], [3.251, 10.715, 3.564], [4.227, 1.273, 6.396], [4.361, 4.688, 4.53], [10.637, 10.584, 2.031], [1.863, 5.767, 3.799], [7.82, 1.388, 3.522], [8.211, 8.42, 8.868], [9.711, 0.571, 6.746], [3.671, 5.946, 6.773], [9.154, 8.717, 0.672], [8.68, 6.228, 6.94], [10.368, 1.428, 4.434], [7.08, 0.542, 6.396], [10.549, 4.533, 5.242], [5.997, 5.938, 7.985], [2.034, 5.511, 10.581], [1.037, 8.296, 10.157], [5.031, 5.205, 10.571], [1.045, 1.773, 7.97], [0.613, 3.88, 1.97], [5.152, 0.304, 1.676], [2.486, 10.307, 8.761], [2.635, 1.365, 0.441], [7.187, 4.186, 5.316], [8.15, 9.442, 3.242], [10.295, 9.522, 4.621], [4.891, 1.171, 9.053], [9.498, 1.869, 0.649], [6.124, 9.687, 9.9], [9.796, 6.468, 9.602], [5.797, 9.914, 4.118], [10.415, 10.478, 9.811], [6.36, 6.88, 4.742], [2.229, 3.141, 5.735], [1.399, 5.587, 8.009], [3.834, 6.652, 2.015], [5.047, 3.645, 6.96], [3.231, 9.116, 0.696], [1.578, 1.672, 2.933], [1.38, 8.707, 3.033], [3.409, 3.634, 1.892], [6.349, 2.568, 1.052], [6.065, 8.243, 1.838], [3.195, 3.518, 9.188], [7.828, 4.379, 9.804], [0.186, 3.605, 9.929], [1.202, 7.285, 5.905], [9.554, 6.977, 3.999], [9.054, 3.837, 3.014], [8.034, 8.968, 5.896], [10.703, 8.576, 7.782], [6.524, 5.063, 2.037], [5.033, 9.245, 7.288], [1.881, 10.374, 5.863], [0.112, 6.783, 1.79], [9.257, 3.297, 7.32], [3.784, 8.237, 4.5], [4.977, 2.284, 3.806], [3.485, 7.342, 9.156], [6.934, 6.947, 10.645], [7.512, 1.54, 9.159]], "Zr": [[7.808, 6.272, 8.917], [8.708, 0.159, 5.105], [10.517, 5.293, 3.15], [5.594, 5.59, 5.965], [6.115, 0.985, 10.606], [3.591, 1.627, 2.382], [1.189, 10.7, 3.98], [3.97, 5.332, 8.796], [10.294, 2.263, 2.462], [10.028, 8.497, 2.657]]}}, "run_times": ["melt and quench on the learned potential PET-MAD-S 1.6 (with VASP's single points, to correct its pressure), 6 runs (97 to 100 atoms): 2,510 to 8,035 s each on 16 vCPUs (AMD EPYC, Intel Xeon).", "r²SCAN+rVV10 relaxation in VASP, 6 runs (97 to 100 atoms): 818 to 6,525 s each on 16 vCPUs (AMD EPYC, Intel Xeon).", "r²SCAN response to a field in VASP, 4 runs (100 atoms): 1,293 to 2,682 s each on 16 vCPUs (AMD EPYC, Intel Xeon).", "r²SCAN+rVV10 force constants in VASP, 4 runs (100 atoms): 1,305 to 3,976 s each on 16 vCPUs (AMD EPYC, Intel Xeon).", "r²SCAN+rVV10 elastic constants in VASP, 6 runs (97 to 100 atoms): 2,246 to 4,847 s each on 16 vCPUs (AMD EPYC, Intel Xeon).", "HSE06 levels in VASP, 4 runs (100 atoms): 245 to 439 s each on 16 vCPUs (AMD EPYC, Intel Xeon).", "r²SCAN optical spectrum in VASP, 4 runs (100 atoms): 1,304 to 2,381 s each on 16 vCPUs (AMD EPYC, Intel Xeon)."]}